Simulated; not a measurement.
{"formula": "La5ZnSn3", "space_group": "P6_3/mcm", "property": "relaxed structure and formation energy", "method": {"name": "r²SCAN", "program": "dft", "known_error": "On alloys and other crystals with few anions or none in our tests, it missed measured formation enthalpies by 0.05 eV per atom and volumes by 1.5% on average. Its competing phases and elements may have used any of our builds. Put on one zero, their energies agreed within 0.13 meV per atom in nine of ten, but about one magnetic run in fifty ended in another state."}, "notes": ["A learned potential took the relaxation's first steps, and DFT finished it. No distortion of lower symmetry was looked for, except any that an order of spins or orbitals brings, so the crystal may be unstable against one.", "The values with spin–orbit coupling rest on a further run, with no atom moved and the spins started along c. All the others leave it out.", "The hull is built from a list of measured and predicted phases of these elements, in the same method. Most of those were relaxed by a learned potential and then loosely by DFT, which in a few left the potential's cell as it was.", "The states at the Fermi level are averaged over about 0.1 eV.", "A label such as La1 counts that element's sites, in the structure's order.", "The formation energy is relative to double hcp La, hcp Zn and grey Sn.", "Our list of phases has no other structure of this formula, so none was compared.", "r²SCAN puts grey tin, the reference for Sn, about 0.1 eV per atom too far below white tin, the metal (against the real difference in Mehl et al., arXiv:2010.07168). So a metal's formation energy can be about 0.1 eV too high for each Sn atom, as our fit to measured intermetallics also finds, with a wide scatter. That changes its energy above the hull only where elemental Sn is a competing phase.", "r²SCAN can give a metal moments that are too large, or that the real one lacks, and can choose the wrong order."], "values": {"formation_energy_eV_per_atom": -0.761, "energy_above_hull_meV_per_atom": 38, "cohesive_energy_eV_per_atom": 4.19, "band_gap_eV": 0.0, "states_at_fermi_level_per_eV_per_atom": 0.73, "unenhanced_sommerfeld_coefficient_mJ_per_K2_per_mol_of_atoms": 1.73, "density_g_per_cm3": 6.52, "volume_Å3_per_atom": 31.56, "magnetic_order": "ferromagnetic", "kind_of_order_is_decided_in_this_method": true, "net_moment_μB_per_formula_unit": 2.47, "formation_energy_with_spin_orbit_eV_per_atom": -0.764, "band_gap_with_spin_orbit_eV": 0.0, "states_at_fermi_level_with_spin_orbit_per_eV_per_atom": 0.75, "dimensions_of_bonding": 3, "is_polar": false, "nearest_neighbours_Å": {"La–Zn": 3.19, "La–Sn": 3.28, "La–La": 3.45}, "neighbours": {"La1": "8 La (2 at 3.45 and 6 at 3.96 Å) and 6 Sn at 3.52 Å", "La2": "2 Zn at 3.19 Å, 5 Sn (2 at 3.28, 1 at 3.42 and 2 at 3.58 Å) and 4 La at 3.96 Å", "Zn": "6 La at 3.19 Å", "Sn": "9 La at 3.28 to 3.58 Å"}, "shortest_distances_of_other_pairs_Å": {"Zn–Zn": 3.45}, "lowest_mixture_of_other_formulas": [{"formula": "La5Sn3", "space_group": "P6_3/mcm", "share_of_atoms": 0.444, "formation_energy_eV_per_atom": -0.832, "structure_is_from": "the Materials Project"}, {"formula": "La4Sn3", "space_group": "I-43d", "share_of_atoms": 0.389, "formation_energy_eV_per_atom": -0.931, "structure_is_by_analogy": true}, {"formula": "LaZn2", "space_group": "Imma", "share_of_atoms": 0.167, "formation_energy_eV_per_atom": -0.4, "structure_is_from": "the Materials Project"}], "energy_above_that_mixture_meV_per_atom": 38}, "structure": {"cell": {"a": 9.753, "c": 6.897}, "sites": [["La", "4d", "1/3", "2/3", 0], ["La", "6g", 0.2753, 0, 0.25], ["Zn", "2b", 0, 0, 0], ["Sn", "6g", 0.6258, 0, 0.25]], "relaxed_in": "r²SCAN", "before_relaxation": {"source": "a guess, made by putting other elements into another crystal's structure, and relaxing or resizing it with learned potentials", "space_group": "P6_3/mcm", "cell": {"a": 9.649, "c": 7.081}, "sites": [["La", "4d", "1/3", "2/3", 0], ["La", "6g", 0.2687, 0, 0.25], ["Zn", "2b", 0, 0, 0], ["Sn", "6g", 0.6199, 0, 0.25]]}}, "notes_on_the_results": {"notes": ["The relaxed crystal is itself among the listed phases, one built by analogy with a form of La₅ZnPb₃."]}, "run_times": {"relaxation_and_ground_state": ["The learned potential PET-MAD, first guess at the structure, which DFT may not use (18 atoms): 10 s on 4 vCPUs (AMD EPYC).", "r²SCAN single point, 2 runs (18 atoms): 24 s (96 k-points, light settings) and 51 s (36 k-points, spin-polarised) on 4 vCPUs (AMD EPYC).", "r²SCAN single point, 14 runs (spin-polarised): from 19 s (18 atoms, 96 k-points, light settings) to 1.8 min (36 atoms, 126 k-points) on 16 vCPUs, summing to 12 min.", "r²SCAN relaxation, 2 runs (spin-polarised): 42 s (18 atoms, 96 k-points, 6 steps) and 81 s (36 atoms, 40 k-points, 5 steps) on 16 vCPUs (AMD EPYC).", "r²SCAN single point (18 atoms, 96 k-points, spin-polarised, light settings): 89 s on 16 vCPUs (AMD EPYC).", "r²SCAN single point with band energies (18 atoms, 252 k-points, bands at 68 k-points, spin-polarised): 89 s on 16 vCPUs (AMD EPYC).", "r²SCAN single point with density of states (18 atoms, 45 k-points, 360-point k-mesh for the density of states, spin-polarised): 34 s on 16 vCPUs (AMD EPYC).", "r²SCAN+SOC single point with density of states (18 atoms, 45 k-points, 360-point k-mesh for the density of states): 2.1 min on 16 vCPUs (AMD EPYC).", "Together these used 5.3 vCPU-hours."]}}